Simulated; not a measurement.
{"fragment": "MoCp(CO)3", "formula": "MoC8H5O3", "abbreviations": {"Cp": "cyclopentadienyl, C5H5"}, "face": "Mo(110)", "about": "Part of a network of reactions for the thermal atomic layer deposition of Mo on itself. The slab was cut from the crystal at rev-vdW-DF2's lattice (a = 3.149 Å), and is 6.7 Å thick, with its lowest 50% of atoms held. In rev-vdW-DF2's tests of this slab with Cl, CO and an adatom, a finer k-mesh than the energies' moved an energy of adsorption by up to 0.03 eV (1.5%), a wider cell (where the site was the same) by 0.02 eV (0.8%), and more held layers by 0.02 eV (0.9%), where the percentages are of those energies' mean size. ", "method": "Plane-wave PAW DFT. rev-vdW-DF2 made the structures and vibrations, from starts that learned potentials proposed, and r²SCAN+rVV10, optB88-vdW and RPBE are single points on those structures. optB88-vdW is close kin to rev-vdW-DF2, so their agreement shows little, and RPBE has no dispersion, so it binds large fragments too weakly. A star marks what is adsorbed. Each fragment is alone in its cell on a clean face, where a film that grows is crowded and rough. Energies are electronic, with no zero-point energy unless they say so. The slab is Mo100, with its lowest 50 atoms held, in a cell of 1.75 nm² by 25 Å, with a dipole correction. Its k-mesh is 2×2 shifted for structures and 3×3 for energies, which are extrapolated from a Gaussian smearing of 0.2 eV. Each energy had a search for lower electronic states. rev-vdW-DF2's also tested for a magnet, and the other methods have spin only where it found one. Free molecules and solids were relaxed in rev-vdW-DF2 too, in cells and meshes of their own, and each method has one cutoff for them and the slab. Atoms count as bonded within 1.22 times the sum of their covalent radii plus 0.1 Å, and hollows of different stacking aren't told apart. Wavenumbers are with the slab held still, so by the reduced mass the stretch of a bond to one of its atoms is too low, by up to about half where that atom is much the lighter.", "search": "The learned potential PET-MAD relaxed 112 starts, which were made by docking it at random sites. It then tried 96 changes to the lowest. Another learned potential relaxed 144 more starts. DFT relaxed 4 of the proposed structures.", "known_errors": ["Against 9 binding energies of H, O and small molecules on Ru, Rh and Ir, derived from measurements, the mean absolute error was 0.33 eV (29% of the mean size) in rev-vdW-DF2, 0.49 (43%) in r²SCAN+rVV10, 0.33 (29%) in optB88-vdW and 0.29 (25%) in RPBE. In rev-vdW-DF2, all of them were too strong. RPBE's error is mostly that of NH₃ and two alkanes, which it binds too weakly or not at all. In rev-vdW-DF2, 7 differences between them of over 0.2 eV (0.61 on average) were 25% off, and 100% had the right sign. So rev-vdW-DF2 missed our pass mark (0.2 eV and 25%, with differences under 50% off and 85% right in sign). Trends between faces are barely tested. No measured case had a halogen, a precursor or a large ligand, or was on Mo or a compound.", "In all 26 whole reactions that were checked against tabulated enthalpies (of metal halides, carbonyls and RuO₄), all four methods put the way from the gaseous precursor to the film too far uphill, by a mean 1.6 to 1.9 eV a molecule (47% to 57% of the mean size). Their spread doesn't show this error, and how it's shared among the steps is unknown.", "A random 75 early fragments were searched again, about three times as hard and from another seed. In rev-vdW-DF2 that found a state over 0.1 eV lower (3% of a mean formation energy) in 6 of them, by at most 0.8 eV. The larger ones among them had had about 50 to 65 starts on PET-MAD, where later ones have 112."], "first_starts_that_became_something_else_on_PET-MAD": {"MoCp(CO)2* + CO*": 20, "Mo(cyclo[CCCHCHCH])(CO)3* + 2 H*": 2, "Mo(OCCO)Cp(CO)*": 2, "MoH(cyclo[CCHCHCHCH])(CO)3*": 1, "others": 3}, "formation_energy_eV": {"reaction": "Mo(solid) + 8 CH4(g) + 3 H2O(g) → MoCp(CO)3* + 16.5 H2(g)", "rev-vdW-DF2": 5.52, "r²SCAN+rVV10": 6.54, "optB88-vdW": 5.42, "RPBE": 8.74, "range": "3.32 eV, 51% of their mean size (1.12 eV without RPBE)", "signs": "agree"}, "in_rev-vdW-DF2": {"bonded": "Mo to 3 Mo; C to 3 Mo (×3); O to 1 Mo; O to 2 Mo (×2)", "bonds_to_the_slab_Å": {"Mo1–Mo(s)": [2.82, 2.93, 2.93], "C12–Mo(s)": [2.2, 2.39, 2.39], "O13–Mo(s)": [2.1], "C14–Mo(s)": [2.18, 2.25, 2.32], "O15–Mo(s)": [2.12, 2.27], "C16–Mo(s)": [2.18, 2.24, 2.31], "O17–Mo(s)": [2.12, 2.27]}, "own_bonds_Å": {"Mo1–C2": 2.35, "Mo1–C4": 2.34, "C2–C4": 1.43, "Mo1–C6": 2.35, "C4–C6": 1.43, "Mo1–C8": 2.34, "C6–C8": 1.43, "Mo1–C10": 2.35, "C2–C10": 1.43, "C8–C10": 1.43, "Mo1–C12": 2.01, "C12–O13": 1.29, "Mo1–C14": 2.02, "C14–O15": 1.37, "Mo1–C16": 2.02, "C16–O17": 1.37}, "bader_charge_e": -2.78, "bader_charges_e": {"Mo1": 1.34, "C2": -0.12, "C4": -0.12, "C6": -0.13, "C8": -0.12, "C10": -0.12, "C12": -0.09, "O13": -1.08, "C14": -0.3, "O15": -1.07, "C16": -0.3, "O17": -1.07}, "work_function_eV": {"clean": 4.84, "with_it": 4.38}, "d_band_centre_of_the_bonded_atoms_when_clean_eV": -0.2, "largest_move_of_a_slab_atom_Å": 0.19, "wavenumbers_cm-1": "48 64 66 134 138 149 160 227 245 293 302 316 330 340 345 364 391 400 435 464 474 537 541 598 600 634 805 814 824 825 830 901 902 999 1002 1030 1037 1050 1052 1110 1247 1255 1349 1349 1415 1416 3136 3138 3149 3152 3160", "poses_and_their_eV_above_it_on_the_structures_mesh": [["Mo to 3 Mo; C to 3 Mo (×3); O to 1 Mo; O to 2 Mo (×2)", 0.0], ["Mo to 3 Mo; C to 3 Mo (×3); O to 2 Mo (×2); O to 1 Mo", 0.0], ["Mo to 4 Mo; C to 3 Mo (×3); O to 1 Mo; O to 2 Mo (×2)", 0.4]], "structure_Å": "Mo1 0.00 0.00 2.43; C2 -1.05 -0.23 4.52; H3 -2.13 -0.36 4.57; C4 -0.08 -1.27 4.40; H5 -0.29 -2.34 4.35; C6 1.20 -0.67 4.33; H7 2.15 -1.19 4.21; C8 1.03 0.75 4.40; H9 1.82 1.49 4.35; C10 -0.36 1.02 4.52; H11 -0.83 2.00 4.57; C12 -1.54 1.08 1.72; O13 -2.53 1.78 2.17; C14 -0.10 -1.78 1.46; O15 0.32 -3.05 1.74; C16 1.64 0.69 1.46; O17 2.98 0.71 1.74; Mo(s) -1.73 -0.74 0.19; Mo(s) 1.05 -0.75 -0.08; Mo(s) 0.12 1.88 0.19; Mo(s) -2.74 1.94 0.09; Mo(s) -0.88 -3.30 0.01; Mo(s) 1.89 -3.34 0.12; Mo(s) 2.82 1.92 0.01; Mo(s) 3.78 -0.67 0.12"}, "run_times": ["a search for a fragment's poses with the learned potential PET-MAD (117 atoms): 789 s on 16 vCPUs (AMD EPYC).", "relaxations with a learned potential, and not DFT (117 atoms): 36 s on one shared H100.", "rev-vdW-DF2 relaxation of a slab, 5 runs (100 to 117 atoms): 112 to 1,097 s each on 16 vCPUs (AMD EPYC).", "rev-vdW-DF2 single point on a slab, with a search for lower electronic states, 3 runs (100 to 117 atoms): 64 to 1,056 s each on 16 vCPUs (AMD EPYC, Intel Xeon).", "r²SCAN+rVV10 single point on a slab, with a search for lower electronic states, 2 runs (100 to 117 atoms): 253 to 332 s each on 16 vCPUs (AMD EPYC).", "optB88-vdW single point on a slab, with a search for lower electronic states, 2 runs (100 to 117 atoms): 78 to 105 s each on 16 vCPUs (AMD EPYC).", "RPBE single point on a slab, with a search for lower electronic states, 2 runs (100 to 117 atoms): 63 to 94 s each on 16 vCPUs (AMD EPYC).", "rev-vdW-DF2 force constants of an adsorbate by finite differences in the DFT code, 3 runs (117 atoms): 958 to 4,095 s each on 16 vCPUs (AMD EPYC, Intel Xeon)."]}